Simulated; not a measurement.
{"formula": "K2Pb3F8", "space_group": "C2/m", "property": "spin–orbit splittings at the band edges", "method": {"name": "r²SCAN with spin–orbit coupling", "program": "dft", "known_error": "In our tests on 11 semiconductors with no atom heavier than tellurium, r²SCAN's split-off energies were typically 5% under the measured ones (in Carrier and Wei, arXiv:cond-mat/0403409), while its gaps are usually too narrow, and its spin splittings have had only one test against measurement (Sakano et al., arXiv:1205.3005)."}, "notes": ["The bands, and so the gap, were made self-consistent with spin–orbit coupling, with no atom moved.", "The crystal has an inversion, which with time reversal keeps every level twofold, so no band's spins are split.", "Coordinates of k are in the reciprocal axes of the conventional cell.", "The remaining notes are on the crystal's structure and ground state.", "Without spin–orbit coupling, the gap in r²SCAN of a halide of Tl or Pb is typically about 10% too narrow.", "With spin–orbit coupling a gap in r²SCAN is usually too narrow, so it needn't be nearer the real one than the gap without."], "structure": {"cell": {"a": 12.707, "b": 7.68, "c": 6.339, "beta": 112.56}, "sites": [["K", "4i", 0.2838, 0, 0.8577], ["Pb", "2a", 0, 0, 0], ["Pb", "4h", 0, 0.2621, 0.5], ["F", "4i", 0.1042, 0, 0.4259], ["F", "4i", 0.405, 0, 0.5995], ["F", "8j", 0.1173, 0.2134, 0.902]], "relaxed_in": "r²SCAN", "starting_structure": "a calculated one from the Alexandria database"}, "values": {"r²SCAN_gap_without_the_coupling_eV": 3.66, "r²SCAN_gap_with_the_coupling_eV": 3.4, "valence_top_at": "near k = (0.02, 0.56, 0)", "conduction_bottom_at": "zone-boundary point k = (1, 0, 0)", "valence_spin_splitting_meV": 0, "valence_spin_splitting_coefficient_α_eV_Å": 0, "conduction_spin_splitting_meV": 0, "conduction_spin_splitting_coefficient_α_eV_Å": 0}, "ground_state": {"method": "r²SCAN", "program": "dft", "energy_above_hull_meV_per_atom": 90, "magnetic_order": "none"}, "notes_on_the_results": {"notes": ["Without the coupling, neither edge is a threefold level that lies clear of the other bands, so no split-off energy is given."]}, "run_times": {"this_property": ["r²SCAN+SOC single point with band energies (13 atoms, 32 k-points, with a search for the band edges over many further k-points): 11 s on 16 vCPUs (Intel Xeon)."]}}